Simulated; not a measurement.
{"material": "amorphous Ge₄₄Sb₂₄Se₃₂", "nominal_atomic_percent": {"Ge": 44.0, "Sb": 24.0, "Se": 32.0}, "how_its_cells_were_made": "A learned potential (a NEP) cooled 6 melts of about 100 atoms (starting temperature 1200 K) at 0.7 K/ps, under 0.3 GPa, and another, PET-MAD, annealed them. VASP, in r²SCAN+rVV10 without spin, then relaxed each glass's atoms and volume at 0 K. The melts were cooled under a load, which was chosen to bring six trial glasses near their measured densities. So fast a quench leaves more disorder than a real glass has, and the composition may really crystallise or unmix.", "cell": "Number 3 of 6. One cell's values scatter about the glass's.", "atoms_in_the_cell": {"Ge": 44, "Sb": 24, "Se": 32}, "structure": {"method": "A learned potential's quench, last relaxed in r²SCAN+rVV10 by our DFT code.", "cubic_cell_side_angstrom": 14.04, "positions_angstrom": {"Ge": [[6.86, 6.43, 13.98], [3.12, 10.53, 12.08], [0.02, 11.9, 4.51], [13.45, 8.38, 7.85], [0.95, 6.67, 4.74], [10.12, 0.66, 12.45], [2.93, 5.31, 13.25], [4.47, 1.95, 4.4], [10.63, 4.55, 13.55], [1.8, 9.21, 7.42], [4.77, 9.46, 10.4], [13.01, 6.9, 9.84], [11.58, 8.51, 3.81], [9.21, 5.91, 6.91], [0.1, 13.34, 12.11], [0.01, 12.05, 8.03], [13.87, 1.56, 7.5], [5.51, 4.6, 7.14], [3.19, 11.43, 7.92], [4.23, 1.1, 8.61], [2.17, 1.32, 4.02], [4.73, 3.62, 12.87], [10.7, 6.03, 10.23], [6.13, 12.9, 11.23], [13.21, 2.31, 0.7], [5.29, 0.64, 6.34], [0.75, 2.73, 5.41], [2.3, 12.95, 4.27], [4.12, 12.5, 5.85], [4.54, 9.14, 0.31], [5.49, 10.67, 4.76], [0.51, 5.91, 2.41], [11.68, 3.04, 2.55], [9.48, 0.07, 10.06], [1.37, 10.36, 2.11], [7.82, 11.06, 11.23], [8.65, 13.21, 13.81], [6.82, 13.66, 3.21], [10.64, 3.52, 10.26], [12.78, 7.27, 5.73], [4.31, 3.58, 9.08], [12.36, 0.39, 13.44], [8.93, 10.39, 2.84], [11.61, 10.73, 10.26]], "Sb": [[13.14, 2.9, 10.92], [0.07, 11.06, 13.76], [8.06, 8.08, 5.65], [0.04, 4.67, 8.83], [12.13, 9.01, 13.28], [5.39, 7.88, 4.35], [8.92, 3.0, 12.24], [10.46, 1.86, 8.2], [2.31, 4.82, 6.17], [3.4, 7.58, 8.97], [7.8, 0.16, 5.67], [4.64, 4.6, 4.46], [1.96, 1.04, 11.16], [11.99, 12.39, 1.12], [13.26, 4.55, 13.26], [3.13, 12.45, 1.8], [0.34, 7.54, 12.09], [3.65, 1.14, 13.48], [8.31, 2.79, 4.56], [8.16, 3.5, 7.4], [2.89, 4.79, 1.89], [1.8, 2.17, 1.49], [3.5, 12.7, 10.38], [2.47, 5.15, 10.26]], "Se": [[2.46, 8.36, 1.32], [11.12, 10.8, 4.06], [11.44, 5.34, 6.26], [5.62, 1.45, 2.32], [6.99, 8.86, 11.2], [5.47, 10.56, 8.37], [9.37, 11.68, 9.38], [4.65, 7.03, 12.84], [12.1, 10.38, 7.8], [12.96, 13.54, 6.36], [5.56, 11.57, 2.43], [12.75, 13.01, 10.08], [9.13, 7.21, 8.94], [13.62, 13.57, 2.73], [6.44, 4.1, 0.49], [6.31, 13.54, 13.54], [5.95, 3.96, 10.78], [2.21, 0.8, 7.23], [12.69, 7.96, 1.69], [13.4, 4.16, 3.85], [1.28, 9.58, 10.66], [10.12, 4.71, 1.84], [2.1, 8.77, 5.05], [7.13, 0.57, 9.89], [5.54, 6.98, 7.58], [7.88, 11.01, 5.11], [9.36, 7.64, 3.43], [9.23, 10.96, 13.18], [6.39, 8.09, 1.91], [9.88, 6.61, 12.47], [10.72, 1.79, 4.33], [8.99, 13.33, 2.15]]}}, "density": {"method": "The volume that VASP's r²SCAN+rVV10 gave after the learned potential's quench.", "known_error": "It was about 4% under the measured density in 32 chalcogenide glasses and films.", "g_per_cm3": 5.19}, "thermal_conductivity": {"method": "Calculated by the harmonic theory of Allen and Feldman, in r²SCAN+rVV10 without spin, by our plane-wave PAW DFT code. That relaxed the cell's atoms again at its volume, to 0.003 eV/Å, and found its force constants by perturbation theory, at 300 eV and Γ. They were interpolated to 4×4×4 wavevectors. The long-ranged forces of the Born charges are left out in this cell, where the filled and empty levels at that k-point, which may be a defect's, lie within 0.5 eV, and the levels there are smeared by 0.05 eV. A mode's diffusivity sums its couplings to the others by the heat flux, and we gave that sum's delta function a Gaussian's standard deviation of 0.41 meV, which is four spacings of the lower half of the modes. The modes have Bose–Einstein statistics, and the structure is frozen at every temperature. Anharmonicity, the long free paths of sound waves, any electrons' heat and a film's interfaces are left out.", "known_error": "It usually reads low, and it failed its check on changes. For about 35 chalcogenide glasses and films at room temperature, it gave a median of about 0.75 of the measured value, and 0.6 to 1.15 for eight in ten. Most bulk selenides read about 0.7, as did Ge₂Sb₂Te₅, the best-measured film, while one laboratory's films and two Te-rich glasses mostly read high. It followed the changes among bulk Ge–Ga–Se glasses, but among like tellurides it did worse than assuming none. Other temperatures are unchecked, and many such glasses soften or crystallise below 600 K.", "at_300_k_w_per_m_k": 0.184, "along_x_y_and_z_at_300_k_w_per_m_k": [0.179, 0.184, 0.19], "by_temperature_w_per_m_k": {"100 K": 0.167, "150 K": 0.177, "200 K": 0.181, "250 K": 0.183, "300 K": 0.184, "400 K": 0.186, "500 K": 0.186, "600 K": 0.186}}, "run_times": ["r²SCAN+rVV10 relaxation, perturbation theory and Allen–Feldman sums in our DFT code (100 atoms): 856 s on 16 vCPUs (AMD EPYC)."]}